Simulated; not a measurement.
{"formula": "Mg2ZnSb2", "space_group": "Ibam", "property": "lattice thermal conductivity", "of": {"temperature_K": 600}, "method": {"name": "the phonons' Boltzmann equation with three-phonon, four-phonon and isotope scattering but none by electrons, and wave-like tunnelling between branches, on forces from r²SCAN", "program": "The DFT code, phono3py 4.13 and FourPhonon 1.3, with our own scripts for the force constants", "known_error": "In our tests near 300 K, some in PBEsol, crystals that were too anharmonic for this method or had imaginary modes came out at 0.3 to 4 times the measured value."}, "notes": ["The crystal is taken as perfectly ordered, and any mixing of its elements on one kind of site, as in a solid solution, would usually lower the conductivity, and greatly if their masses differ widely.", "In r²SCAN the crystal has no gap, or one of under 0.1 eV. Heat that electrons carry, which is most of a good metal's, is left out, and so is their scattering of phonons. In our test, InAs, InSb and black phosphorus, whose calculated gaps are under 0.1 eV, came within 13% of their measured conductivities. Cu, TiC and θ-TaN came within 15% of the lattice's part in published calculations that have that scattering, but W was 4 times as high. Al was about 2 to 3.5 times as high as published even without it. TiN, HfN, TaC and NbC, which were checked for their high values, were 4 to 9 times as high as published lattice parts.", "The supercells' electrons are smeared by 0.2 eV, which weakens any anomaly that comes from the Fermi surface.", "Wavevectors q are in the reciprocal axes of the conventional cell.", "The values leave out spin–orbit coupling."], "caution": "Some of these results are doubtful; see the notes after them.", "values": {"conductivity_W_per_m_K": null}, "structure": {"cell": {"a": 6.833, "b": 11.85, "c": 5.913}, "sites": [["Mg", "8j", 0.1593, 0.3796, 0], ["Zn", "4a", 0, 0, 0.25], ["Sb", "8j", 0.2376, 0.1369, 0]], "relaxed_in": "r²SCAN", "starting_structure": "a guess, made by putting other elements into another crystal's structure, and relaxing or resizing it with learned potentials"}, "ground_state": {"method": "r²SCAN", "program": "dft", "energy_above_hull_meV_per_atom": 62, "magnetic_order": "none"}, "notes_on_the_results": {"notes": ["The conductivity isn't settled, since in displacements as large as thermal motion's at 600 K the cubic forces are 36.8% of the harmonic ones, and we trust force constants of the lattice at rest only up to 30%. The fitted force constants give no imaginary phonon.", "Its phonons' widths are on average 16.6% of their frequencies, counting none as over 100%, where we trust this perturbation theory only up to 8%. The solution itself came to 0.72 W/(m K), as a mean over directions. That and the figures below may be far off, and count as no values. In our tests, crystals that were too anharmonic mostly came out at 0.4 to 0.9 times their measured conductivities, but CuI at 4 times. The force constants were fitted to the forces in 128 randomly displaced supercells, without the long-range forces of Born charges, which need a gap.", "By direction, the solution came to 0.80 W/(m K) along a, 0.61 along b and 0.76 along c.", "The heat capacity is 1.71 MJ/(m³ K). In displacements as large as classical thermal motion's, the cubic forces are 37% of the harmonic ones. The strongest bonds set that figure, which says little of a loosely held atom. Over all the modes, most of which carry little heat, the phonons' widths are on average 16.6% of their frequencies. Four-phonon collisions make 24% of the scattering of those that carry the heat.", "Half of the heat is carried by phonons below 32 cm⁻¹, and nine tenths below 81, in a spectrum that reaches 243. Half is carried by free paths of over 10 nm, in modes that hold 0.44% of the heat capacity. Half is carried by phonons that are faster than 2.0 km/s, and half by those that live longer than 4.5 ps. These medians follow whichever modes still carry the heat, so more scattering can raise them.", "By frequency, in steps of 20 cm⁻¹ from zero, the shares of the heat are 26, 36, 17, 10, 2, 2 and 1%, with 5% above 140. By branch, counted from the lowest at each wavevector, the first 6 carry 16, 38, 19, 4, 3 and 3%, and the other 24 together 16%.", "These are the 8 modes with the largest shares of the heat on this mesh of 990 wavevectors, each with its number of equivalent wavevectors, its frequency, speed and lifetime, and their joint share: branch 2 at q = (0, 1/5, 0), ×2, 15 cm⁻¹, 2.5 km/s, 54 ps, 4.8%; branch 2 at q = (0, 0, 1/11), ×2, 14 cm⁻¹, 2.7 km/s, 50 ps, 4.4%; branch 2 at q = (1/9, 0, 1/11), ×4, 18 cm⁻¹, 2.4 km/s, 29 ps, 3.6%; branch 3 at q = (1/9, 0, 0), ×2, 20 cm⁻¹, 3.7 km/s, 16 ps, 2.9%; branch 3 at q = (1/9, 1/5, 1/11), ×8, 38 cm⁻¹, 3.7 km/s, 5.1 ps, 2.8%; branch 1 at q = (1/9, 0, 0), ×2, 12 cm⁻¹, 2.1 km/s, 46 ps, 2.7%; branch 2 at q = (1/9, 1/5, 0), ×4, 20 cm⁻¹, 2.5 km/s, 18 ps, 2.5%; branch 1 at q = (0, 1/5, 0), ×2, 12 cm⁻¹, 2.0 km/s, 38 ps, 2.3%. The modes nearest Γ also stand for the longer waves that the mesh misses, so their shares, and those of the lowest frequencies, depend on the mesh. The four-phonon rates are sampled at random, so the lifetime and share of a mode that is scattered mostly that way can be far off.", "It would be 24% higher without four-phonon scattering, the same with one isotope of each element, and the same by relaxation times, which treat every collision as resisting the flow. Tunnelling between modes gives 33% of it, or 0.24 W/(m K), which is left out of the shares of the heat above. Our own correction for the longest sound waves, which phono3py's mesh samples poorly, gives 11% of the conductivity. In grains of 100 nm, whose walls scatter every phonon, it is 0.62 W/(m K), or 86% as much. That includes 0.24 W/(m K) of tunnelling, which was calculated again with the walls' scattering added to the modes' widths. Of the heat in those grains, tunnelling aside, half is carried below 38 cm⁻¹ and nine tenths below 95, and the lowest three branches carry 67%. With tunnelling, the conductivity within such a grain is 0.70 W/(m K) along a, 0.51 along b and 0.66 along c. Tunnelling isn't calculated again for the mean values without four-phonon scattering and with one isotope of each element, but is held at 0.24 W/(m K).", "By the fitted force constants, the lowest optical mode at Γ is 46 cm⁻¹, moving the atoms mostly along c, with 77% of its kinetic energy on Sb and 16% on Mg; and the lowest mode of the waves that double the cell, at q = (1/2, 0, 1/2), is 26 cm⁻¹, with 67% of its kinetic energy on Sb and 28% on Zn. Under 40 cm⁻¹ the fit can be off by tens of cm⁻¹, and can hide a weak instability. A mode can be low because its atoms are heavy, so these shares needn't show which atom is held most loosely.", "At 600 K its phonons are strongly damped. Heat then also shifts their frequencies, which is left out, and can change the value by a third or more.", "A separate calculation of its harmonic spectrum, by frozen waves, found no imaginary mode at its own wavevectors.", "The remaining notes are on the crystal's structure and ground state.", "Another structure of this formula, one from the Materials Project in space group P3m1, lies 44 meV per atom below the crystal."]}, "run_times": {"this_property": ["Drawing of randomly displaced supercells: 2 s on 4 vCPUs (AMD EPYC).", "r²SCAN single point, 132 runs: from 12 s (30 atoms, 20 k-points) to 1.9 min (50 atoms, 32 k-points) on 16 vCPUs, summing to 80 min.", "phono3py and FourPhonon, phonon Boltzmann transport with three-phonon scattering and randomly sampled four-phonon processes, after a fit of force constants to given forces (10 atoms, 990 three-phonon q-points): 4.8 min on 16 vCPUs (Intel Xeon).", "Together these used 23 vCPU-hours."]}}